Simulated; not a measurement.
{"formula": "Ag5Al6", "space_group": "C2/m", "property": "relaxed structure and formation energy", "method": {"name": "r²SCAN", "program": "dft", "known_error": "On alloys and other crystals with few anions or none in our tests, it missed measured formation enthalpies by 0.05 eV per atom and volumes by 1.5% on average. Its competing phases and elements may have used any of our builds. Put on one zero, their energies agreed within 0.13 meV per atom in nine of ten, but about one magnetic run in fifty ended in another state."}, "notes": ["A learned potential took the relaxation's first steps, and DFT finished it. No distortion of lower symmetry was looked for, except any that an order of spins or orbitals brings, so the crystal may be unstable against one.", "The hull is built from a list of measured and predicted phases of these elements, in the same method. Most of those were relaxed by a learned potential and then loosely by DFT, which in a few left the potential's cell as it was.", "In our tests the cohesive energies of 22 transition metals missed by 0.4 eV per atom on average, and a compound carries its elements' errors in proportion.", "The states at the Fermi level are averaged over about 0.1 eV.", "A label such as Ag1 counts that element's sites, in the structure's order.", "The formation energy is relative to fcc Ag and fcc Al.", "Our list of phases has no other structure of this formula, so none was compared."], "structure": {"cell": {"a": 9.301, "b": 2.881, "c": 13.492, "beta": 90.57}, "sites": [["Ag", "2a", 0, 0, 0], ["Ag", "4i", 0.1748, 0, 0.2806], ["Ag", "4i", 0.2661, 0, 0.9029], ["Al", "4i", 0.0969, 0, 0.6388], ["Al", "4i", 0.367, 0, 0.5416], ["Al", "4i", 0.4585, 0, 0.1788]], "relaxed_in": "r²SCAN", "before_relaxation": {"source": "a calculated one from the Alexandria database", "space_group": "C2/m", "cell": {"a": 9.444, "b": 2.888, "c": 13.699, "beta": 90.95}, "sites": [["Ag", "2a", 0, 0, 0], ["Ag", "4i", 0.173, 0, 0.2806], ["Ag", "4i", 0.2647, 0, 0.9025], ["Al", "4i", 0.0982, 0, 0.6415], ["Al", "4i", 0.3674, 0, 0.5422], ["Al", "4i", 0.4607, 0, 0.177]]}}, "values": {"formation_energy_eV_per_atom": -0.011, "energy_above_hull_meV_per_atom": 28, "cohesive_energy_eV_per_atom": 3.27, "band_gap_eV": 0.0, "states_at_fermi_level_per_eV_per_atom": 0.29, "unenhanced_sommerfeld_coefficient_mJ_per_K2_per_mol_of_atoms": 0.68, "density_g_per_cm3": 6.44, "volume_Å3_per_atom": 16.43, "magnetic_order": "none", "dimensions_of_bonding": 3, "is_polar": false, "nearest_neighbours_Å": {"Al–Al": 2.73, "Ag–Al": 2.76, "Ag–Ag": 2.81}, "neighbours": {"Ag1": "8 Ag (2 at 2.81, 2 at 2.88 and 4 at 2.91 Å) and 4 Al at 2.84 Å [cuboctahedron]", "Ag2": "8 Al at 2.76 to 2.99 Å and 4 Ag (2 at 2.88 and 2 at 2.92 Å) [cuboctahedron]", "Ag3": "3 Al (2 at 2.76 and 1 at 2.80 Å) and 9 Ag at 2.81 to 3.01 Å [cuboctahedron]", "Al1": "3 Ag (1 at 2.76 and 2 at 2.78 Å) and 9 Al at 2.84 to 2.90 Å [cuboctahedron]", "Al2": "10 Al at 2.73 to 2.88 Å and 2 Ag at 2.83 Å [cuboctahedron]", "Al3": "8 Ag at 2.76 to 2.99 Å and 4 Al (2 at 2.88 and 2 at 2.90 Å) [cuboctahedron]"}, "lowest_mixture_of_other_formulas": [{"formula": "AgAl", "space_group": "Pmmn", "share_of_atoms": 0.909, "formation_energy_eV_per_atom": -0.043, "structure_is_from": "Alexandria"}, {"formula": "Al", "share_of_atoms": 0.091}], "energy_above_that_mixture_meV_per_atom": 28}, "notes_on_the_results": {"notes": ["The relaxed crystal is itself among the listed phases, one from Alexandria.", "No lower state came from starting with parallel spins."]}, "run_times": {"relaxation_and_ground_state": ["The learned potential PET-MAD, first guess at the structure, which DFT may not use (11 atoms): 14 s on 4 vCPUs (AMD EPYC).", "r²SCAN single point, 2 runs (11 atoms): 13 s (192 k-points, light settings) and 18 s (54 k-points, spin-polarised) on 4 vCPUs (Intel Xeon).", "r²SCAN single point, 3 runs (11 atoms): from 7 s (192 k-points, spin-polarised, light settings) to 12 s (576 k-points) on 16 vCPUs (AMD EPYC), summing to 26 s.", "r²SCAN relaxation, 2 runs (11 atoms): 10 s (216 k-points, 7 steps) and 16 s (576 k-points, 5 steps) on 16 vCPUs (AMD EPYC).", "r²SCAN single point with band energies (11 atoms, 300 k-points, bands at 333 k-points): 15 s on 16 vCPUs (AMD EPYC).", "Together these used 21 vCPU-minutes."]}}